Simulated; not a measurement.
{"formula": "CuSbS2", "space_group": "C2/c", "property": "band gap under pressure", "method": {"name": "r²SCAN, from cells of slightly less and more volume with the shape and atoms relaxed, at 0 K", "program": "dft", "known_error": "In our tests of r²SCAN on nine mostly stiff crystals without moments, the gap's dE/d ln V was on average 1.0 eV from the measured one and its dE/dP 7 meV per GPa, though a soft crystal's error per GPa can be many times that."}, "notes": ["The slopes leave out spin–orbit coupling, which can change them.", "The remaining notes are on the crystal's structure and ground state.", "r²SCAN puts Cu's and Ag's filled d levels too high, so such a compound's gap is typically 0.6 to 1.1 eV too narrow, and can close."], "caution": "Some of these results are doubtful; see the notes after them.", "values": {"gap_slope_with_pressure_meV_per_GPa": -40.8, "gap_slope_with_log_volume_eV": 1.14, "least_direct_gap_slope_with_log_volume_eV": null, "hydrostatic_bulk_modulus_GPa": 27.9}, "measured": ["Measured on CuSbS2 (Pnma): bulk modulus 49 GPa (single crystal, synchrotron single-crystal XRD in neon)."], "structure": {"cell": {"a": 11.774, "b": 4.743, "c": 12.618, "beta": 101.89}, "sites": [["Cu", "4a", 0, 0, 0], ["Cu", "4e", 0, 0.483, 0.25], ["Sb", "8f", 0.2494, 0.4375, 0.12], ["S", "8f", 0.0966, 0.2658, 0.408], ["S", "8f", 0.1317, 0.2125, 0.6965]], "relaxed_in": "r²SCAN", "starting_structure": "a calculated one from the Alexandria database"}, "ground_state": {"method": "r²SCAN", "program": "dft", "energy_above_hull_meV_per_atom": 37, "band_gap_eV": 1.26, "band_gap_with_spin_orbit_eV": 1.24, "magnetic_order": "none"}, "notes_on_the_results": {"notes": ["With 2% less and more volume (steps of 0.02 in ln V), and the shape and atoms relaxed, the pressure changes by +0.62 and −0.50 GPa, which is a bulk modulus of 27.9 GPa. Each 1% of volume changes a by 0.20%, b by 0.40% and c by 0.28%, and the angles too.", "The r²SCAN gap changes by −26 meV when squeezed and by +20 meV when stretched, so dE/d ln V is 1.14 eV and dE/dP is −40.8 meV per GPa.", "The least direct gap changes by −45 meV when squeezed and by +32 meV when stretched. Those make no single slope. The squeezed side alone gives a dE/d ln V of 2.27 eV and the stretched side 1.58, and neither counts as a result.", "The remaining notes are on the crystal's structure and ground state.", "Another structure of this formula, a measured one (COD 9009503) in space group Pnma, lies 29 meV per atom below the crystal."]}, "run_times": {"this_property": ["r²SCAN relaxation in a fixed cell, 9 runs (16 atoms, 120 k-points): from 18 s (2 steps) to 50 s (5 steps) on 16 vCPUs (Intel Xeon), summing to 4.6 min.", "r²SCAN single point with band energies, 3 runs (16 atoms, 30 k-points): from 11 s to 13 s (both of those: bands at 43 k-points) on 16 vCPUs (Intel Xeon), summing to 36 s.", "Together these used 83 vCPU-minutes."]}}